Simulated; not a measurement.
{"formula": "Ba2LaPaS6", "space_group": "P2_1/c", "property": "spin–orbit splittings at the band edges", "method": {"name": "r²SCAN with spin–orbit coupling", "program": "dft", "known_error": "In our tests on 11 semiconductors with no atom heavier than tellurium, r²SCAN's split-off energies were typically 5% under the measured ones (in Carrier and Wei, arXiv:cond-mat/0403409), while its gaps are usually too narrow, and its spin splittings have had only one test against measurement (Sakano et al., arXiv:1205.3005)."}, "notes": ["The bands, and so the gap, were made self-consistent with spin–orbit coupling, with no atom moved.", "The crystal has an inversion, which with time reversal keeps every level twofold, so no band's spins are split.", "Coordinates of k are in the reciprocal axes of the conventional cell.", "The remaining notes are on the crystal's structure and ground state.", "Few compounds of Pa have been made, so a missing competing phase is likelier than usual.", "The gap in r²SCAN+rVV10 is typically 20 to 30% too narrow, by our tests.", "With spin–orbit coupling a gap in r²SCAN+rVV10 is usually too narrow, so it needn't be nearer the real one than the gap without."], "values": {"r²SCAN_gap_without_the_coupling_eV": 2.29, "r²SCAN_gap_with_the_coupling_eV": 2.11, "valence_top_at": "near k = (0, 0.31, 0.19)", "conduction_bottom_at": "zone-boundary point k = (0.5, 0, 0)", "valence_spin_splitting_meV": 0, "valence_spin_splitting_coefficient_α_eV_Å": 0, "conduction_spin_splitting_meV": 0, "conduction_spin_splitting_coefficient_α_eV_Å": 0}, "structure": {"cell": {"a": 7.258, "b": 7.633, "c": 12.734, "beta": 124.66}, "sites": [["Ba", "4e", 0.2701, 0.0684, 0.7497], ["La", "2a", 0, 0, 0], ["Pa", "2d", 0.5, 0, 0.5], ["S", "4e", 0.159, 0.0305, 0.2602], ["S", "4e", 0.2567, 0.6888, 0.0508], ["S", "4e", 0.3698, 0.2095, 0.0547]], "relaxed_in": "r²SCAN+rVV10", "starting_structure": "a calculated one from the Alexandria database"}, "ground_state": {"method": "r²SCAN+rVV10", "program": "dft", "energy_above_hull_meV_per_atom": 0, "magnetic_order": "none"}, "notes_on_the_results": {"notes": ["Without the coupling, the conduction edge at the zone-boundary point k = (0.5, 0, 0) has three levels within 101 meV. With it, the second pair of levels there lies 19 meV higher than the first, and the third 206 meV higher. The closest fit to one threefold level has a split-off energy of 174 meV, with the reverse of the coupling's sign in p orbitals. That doesn't count as a value, since they may be unrelated f levels of La or Pa.", "Without the coupling, the valence edge isn't a threefold level that lies clear of the other bands, so it gets no split-off energy."]}, "run_times": {"this_property": ["r²SCAN single point (20 atoms, 24 k-points): 26 s on 4 vCPUs (Intel Xeon).", "r²SCAN single point (20 atoms, 72 k-points): 17 s on 16 vCPUs (Intel Xeon).", "r²SCAN single point with band energies, 4 runs (20 atoms, 24 k-points): from 12 s (bands at 15 k-points) to 30 s (bands at 54 k-points) on 16 vCPUs (Intel Xeon), summing to 76 s.", "r²SCAN+SOC single point with band energies (20 atoms, 24 k-points, with a search for the band edges over many further k-points): 70 s on 16 vCPUs (Intel Xeon).", "Together these used 45 vCPU-minutes."]}}